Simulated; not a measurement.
{"formula": "SrMnIrO6", "space_group": "P312", "property": "vacancy", "of": {"defect": "Sr vacancy", "charge": 0}, "method": {"name": "r²SCAN+U (U = 1.7 eV on Mn) supercell, relaxed in a fixed cell", "program": "dft", "known_error": ""}, "notes": ["It is in an antiferromagnetic supercell of 72 atoms that repeats every 10.2 Å.", "In the compound the chemical potential of Sr is at most its element's, and wherever it is lower, the vacancy costs less by as much.", "Only the neutral defect was calculated, though in a crystal with a gap a charged one may cost less.", "The values leave out spin–orbit coupling.", "The remaining notes are on the crystal's structure and ground state.", "The magnetic orders were compared without spin–orbit coupling, which is strong on Ir, and can change which is lowest.", "r²SCAN+U can choose the wrong magnetic order, or give one to a crystal that really has none."], "caution": "Some of these results are doubtful; see the notes after them.", "structure": {"cell": {"a": 5.08, "c": 5.366}, "sites": [["Sr", "1a", 0, 0, 0], ["Mn", "1d", "1/3", "2/3", 0.5], ["Ir", "1f", "2/3", "1/3", 0.5], ["O", "6l", 0.0045, 0.379, 0.6961]], "relaxed_in": "r²SCAN+U (U = 1.7 eV on Mn)", "starting_structure": "a calculated one from the Alexandria database"}, "values": {"formation_energy_with_its_atom_put_in_its_element_eV": 10.03, "element_as": "fcc Sr (space group Fm-3m, ferromagnetic in r²SCAN, unlike the real metal; the moments lower that metal by about 8 meV per Sr atom)", "change_of_net_moment_muB": 0.0}, "ground_state": {"method": "r²SCAN+U", "program": "dft", "energy_above_hull_meV_per_atom": 0, "magnetic_order": "antiferromagnetic"}, "notes_on_the_results": {"notes": ["Relaxing moves the nearest atoms: 6 O by 0.05 Å outwards.", "The crystal's gap in r²SCAN+U is 0.63 eV, and the vacancy leaves 2.0 empty states about 0.1 eV above the valence band.", "If Sr's charge in the crystal is +2, as was assumed, its vacancy leaves two holes. A U can hold them on single atoms, so relaxations were started with them on chosen atoms, and with none chosen. In the lowest, no single atom with a U takes up much of them. Every start ended in that state. No start put a lone hole on a single anion. Other placements may be lower.", "A learned potential (PET-OMat) gave DFT its first guess, and found no other low minimum by pushing the atoms around this vacancy. Two further starting structures for DFT had a new bond between two of the vacancy's anions. Those gave no clearly lower form.", "The remaining notes are on the crystal's structure and ground state.", "The crystal has moments on Ir, which has no U, and in our tests on such compounds the gap in r²SCAN+U was typically a third of HSE06's."]}, "run_times": {"this_property": ["The learned potential PET-OMat, relaxations of a supercell with a vacancy (71 atoms, 1 defect position): 76 s on 16 vCPUs (AMD EPYC).", "r²SCAN+U relaxation in a fixed cell, 10 runs (12 k-points, spin-polarised): from 53 s (71 atoms, 5 steps) to 3.3 min (71 atoms, 10 steps) on 16 vCPUs (AMD EPYC), summing to 23 min.", "r²SCAN+U single point (18 atoms, 48 k-points, spin-polarised): 14 s on 4 vCPUs (AMD EPYC).", "r²SCAN+U single point, 2 runs (spin-polarised): 7 s (18 atoms, 256 k-points) and 4.1 min (71 atoms, 4×4×4 k-mesh) on 16 vCPUs (AMD EPYC).", "Together these used 7.5 vCPU-hours.", "Its runs, timed or not, include those on the perfect crystal, but not any shared ones behind its element's energy."]}}